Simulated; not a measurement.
{"formula": "Cu3Te2S", "space_group": "Cmcm", "property": "plasma frequency and Fermi velocity", "method": {"name": "r²SCAN", "program": "The DFT code and BoltzTraP2 26.3.1", "known_error": "In our tests on 28 metals, its plasma frequencies missed the measured ones by 13% in the median and were mostly too high, most of all in the magnets Fe and FeSn, at 1.7 and 2.6 times the measured."}, "notes": ["BoltzTraP2 interpolated the bands from 180 irreducible k-points. The sums over the Fermi surface are at 300 K, without spin–orbit coupling. The plasma frequency is Drude's, unscreened. All electrons are taken to have one mean free path λ, which isn't calculated. Correlations that make electrons heavier are left out."], "structure": {"cell": {"a": 3.981, "b": 7.196, "c": 17.977}, "sites": [["Cu", "4c", 0, 0.0813, 0.25], ["Cu", "8f", 0, 0.1473, 0.63], ["Te", "8f", 0, 0.4784, 0.5765], ["S", "4c", 0, 0.7553, 0.25]], "relaxed_in": "r²SCAN", "starting_structure": "a calculated one, made by putting other elements into a structure from the Materials Project or the Crystallography Open Database and relaxing it with the learned potential PET-OMat"}, "values": {"plasma_frequency_eV": 3.02, "rms_fermi_velocity_1e5_m_per_s": 4.87, "resistivity_times_mean_free_path_1e-16_ohm_m2": 27.2, "lowest_plasma_frequency_eV": 1.65, "highest_plasma_frequency_eV": 4.04, "resistivity_times_mean_free_path_along_best_axis_1e-16_ohm_m2": 15.7, "resistivity_times_mean_free_path_along_worst_axis_1e-16_ohm_m2": 89.9}, "ground_state": {"method": "r²SCAN", "program": "dft", "energy_above_hull_meV_per_atom": 12, "magnetic_order": "none"}, "notes_on_the_results": {"notes": ["The plasma frequency is 4.04 eV along a, 2.90 along b and 1.65 along c, with a root mean square of 3.02. On their own k-mesh, these sums have 0.32 states per eV and atom at the Fermi level.", "The resistivity times λ is 15.7 × 10⁻¹⁶ Ω m² along a, 28.1 along b and 89.9 along c, with a harmonic mean of 27.2."]}, "run_times": {"this_property": ["r²SCAN single point with band energies, 3 runs (12 atoms, 200 k-points): from 14 s (bands at 76 k-points) to 30 s (bands at 320 k-points) on 16 vCPUs (AMD EPYC), summing to 61 s.", "BoltzTraP2, band interpolation and Boltzmann transport, 2 runs (12 atoms, 13 bands): 4 s (76 irreducible k-points) and 4 s (180 irreducible k-points) on 4 vCPUs (AMD EPYC).", "Together these used 17 vCPU-minutes."]}}